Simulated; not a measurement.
{"formula": "Ba8MgAg2", "space_group": "Cm", "property": "orbital make-up of the electronic states", "method": {"name": "r²SCAN, with Löwdin's projections of the states", "program": "our DFT code", "known_error": "In our tests on 61 crystals, our DFT code and VASP agreed within 0.05 eV on a centre and 1 point on a share nine times in ten, but another choice of orbitals often changes a share by 10 to 60% of itself, and typically moves a centre by 0.1 eV, or by 0.3 for an early metal's d and 0.7 for a metal's p."}, "notes": ["Our DFT code projects the states on free atoms' orbitals, made orthogonal by Löwdin's method, and our own script averages over energy, so counts and shares are approximate.", "The remaining notes are on the crystal's structure and ground state.", "r²SCAN can give a metal moments that are too large, or that the real one lacks, and can choose the wrong order."], "caution": "Some of these results are doubtful; see the notes after them.", "structure": {"cell": {"a": 10.91, "b": 15.408, "c": 6.586, "beta": 103.34}, "sites": [["Ba", "2a", 0, 0, 0], ["Ba", "2a", 0.2616, 0, 0.5886], ["Ba", "4b", 0.1301, 0.2494, 0.7921], ["Ba", "4b", 0.3211, 0.3669, 0.3896], ["Ba", "4b", 0.4425, 0.1332, 0.196], ["Mg", "2a", 0.6336, 0, 0.8085], ["Ag", "4b", 0.1312, 0.181, 0.2921]], "relaxed_in": "r²SCAN", "starting_structure": "a calculated one from the Alexandria database"}, "values": {"filled_shells": null, "shares_at_the_fermi_level_percent": null}, "ground_state": {"method": "r²SCAN", "program": "our DFT code", "energy_above_hull_meV_per_atom": 59, "magnetic_order": "ferromagnetic", "kind_of_order_is_decided_in_this_method": false}, "notes_on_the_results": {"notes": ["A run for this analysis departs from the ground state's: a moment differs by 0.21 μB. So one of the two isn't converged, or they are in different states. For that reason its figures, which follow, don't count as the crystal's values. Filled states per atom, of the shells that this analysis covers, with their centre, and in brackets their mean energies around the 10% and the 90% mark: Ba 5p, 6.0 electrons at −14.66 eV (−14.94 to −14.45); Ag 4d, 9.9 electrons at −4.88 eV (−4.95 to −4.81). Energies are from the Fermi level, and states are counted down to −12 eV, or −17 for Ba 5p. A shell may have gaps between its marks, and a little weight in a distant band can pull either one far out.", "A run for this analysis departs from the ground state's: a moment differs by 0.21 μB. So one of the two isn't converged, or they are in different states. For that reason its figures, which follow, don't count as the crystal's values. States at the Fermi level, per eV and per atom of each element: Ba 5d 0.914 and Ag 4d 0.030. So the states there are 78% Ba 5d, 1% Ag 4d and 21% in other orbitals. The d shell of Ba is wide enough to take in part of its neighbours' states, so its share can be too high. All the states, of both spins, per eV and atom: 0.853 at the Fermi level. Below it they average 1.306 over 0.3 eV and 0.846 over 1.5 eV, and above it 1.014 and 1.492. Within 1.5 eV of the Fermi level, and averaged over about 0.1 eV, that density is highest (1.94) at +0.80 eV. It is lowest (0.10) at the lower end of that range.", "The remaining notes are on the crystal's structure and ground state.", "The magnetic order is undecided, since no order with opposed spins was tried."]}, "run_times": {"this_property": ["Our DFT code, r²SCAN single point with density of states, 8 runs (11 atoms, 640-point k-mesh for the density of states, spin-polarised): from 6.1 min (96 k-points) to 20 min (324 k-points) on 16 vCPUs (AMD EPYC), summing to 96 min.", "Of these, the runs added for the analysis of the shells (methods run: r²SCAN) used 13 vCPU-hours.", "Of these, the runs added for the analysis of the Fermi level (methods run: r²SCAN) used 12 vCPU-hours.", "A calculation may also rest on runs that weren't added for it."]}}